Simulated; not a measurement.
{"material": "amorphous SiO₂/largely crystalline HfO₂ with an oxide layer of 75% Ti and 25% Sr", "family": "dipole layers between amorphous silica and largely crystalline hafnia", "design": {"dopant": "Ti", "codopant": "Sr", "share": 25}, "added_cations_1e14_per_cm2": {"Sr": 1.81, "Ti": 5.44}, "method": "Learned potentials made this structure. NEP89 quenched the two films, and PET-MAD relaxed them, and then, with every mass set to 25 u, melted the middle of the stack at 5000 K, held it at 3200 K for 4.5 ps, cooled it to 1400 K in 9 ps and then to 100 K, and relaxed it. r²SCAN at 500 eV (PAW, Γ point, dipole correction) then relaxed it for up to 12 steps, towards 0.12 eV/Å. Atoms tagged 0 stayed where the potentials put them, and those tagged 2 moved as one body. The undoped stacks' and crystalline oxides' values were calculated beforehand in the DFT code, with the same PAW files. A threshold shift is the vacuum step of a blank, which is the same stack with a layer of HfO₂, less this stack's.", "check_against_measurements": "This method missed its check: for six elements, differences between mean shifts were 0.32 V off, where 0.25 was allowed and predicting no change gives 0.44. That supports a large change's direction, and not its size. The other quantities are unchecked. Measured with Sr alone, in other stacks: the most negative of five caps of unknown dose (Kirsch et al., Applied Physics Letters, 2008), whose shifts were 0.25 to 0.6 V in size (Sivasubramani et al., VLSI Symposium 2007). Measured with Ti alone, in other stacks: about +0.25 V for 1 nm of its oxide (Maeng et al., Applied Physics Letters 96, 082905, 2010).", "limits": "There is no silicon channel, gate metal or fixed charge, and the layer was put at the interface by hand. The potentials have no explicit long-range electrostatics. PET-MAD's energies favour large dipoles more than r²SCAN's do, so it probably exaggerates differences between layers. The slab's free faces can set its gap. The melt's height is fixed by an assumed volume for each oxide, which the added thickness mostly repeats.", "note": "This is one small glass. Its step scatters from glass to glass by 0.6 to 1.2 V, depending on the layer, so only the mean of many is a prediction. A state's shares are as the DFT code divides it among the atoms, and another division would give other shares.", "zero_of_the_shifts": "The blank only adds HfO₂ to HfO₂, which should shift nothing, yet its vacuum step lies 0.26 ± 0.05 V from that of the stack with no layer, for an unknown cause. So the zero of these shifts is unsure by about that much, and those from the blank were mostly more negative than the measured ones.", "threshold_shift_of_all_cells_V": {"mean": -0.443, "standard_error": 0.079, "cells": 128, "mean_from_the_stack_with_no_layer": -0.178}, "r2SCAN": {"vacuum_step_hafnia_less_silica_eV": -1.109, "slab_gap_eV": 3.737, "highest_filled_state_shares": {"O": 0.95, "Si": 0.0, "Hf": 0.05, "Ti": 0.0, "Sr": 0.0}, "lowest_empty_state_shares": {"O": 0.22, "Si": 0.01, "Hf": 0.02, "Ti": 0.75, "Sr": 0.0}, "threshold_shift_V": -0.436, "largest_force_left_eV_per_angstrom": 0.109, "dopants": {"Sr": {"effective_coordination_number": 5.25, "oxygen_bond_angstrom": 2.583, "share_of_its_oxygens_on_Si": 0.42, "share_of_its_oxygens_on_Hf": 0.67}, "Ti": {"effective_coordination_number": 4.26, "oxygen_bond_angstrom": 1.848, "share_of_its_oxygens_on_Si": 0.48, "share_of_its_oxygens_on_Hf": 0.4}}, "Si_O_Si_bridges": 42, "oxygens_on_one_Si": 12, "O_O_bonds": 0}, "structure_from_the_learned_potentials": {"cell_angstrom": [10.5, 10.5, 29.0], "elements": "O Si Si Si O O O Si O O O O O O O Si O O Si Si O O Si O O Si O O Si O Si O Si O Si O O O Si O O O O O Si Si O O O Si O O O O Si O O Si O O O O O Si O Si O Si Si Si O O O O O Hf O Hf O O Hf Hf Hf Hf Hf O O O Hf O O O O Hf O Hf O O O O O O O O O O O O O Hf O Hf Hf O Hf Hf O O O O Hf Hf O O O Hf O O Hf O Hf Hf Hf O O O Hf O O O O Hf O O O O O Ti O O Sr Ti O Ti Ti O O Ti Ti O O O Sr O O O", "tags": "1110101001101010110001001000111010000111111011110110101010000101001110101111211111112121212222212212122212221221222111112111222111222211221221211111111111111111111111", "positions_angstrom": [[10.038, 0.375, 11.743], [5.969, 9.212, 10.445], [10.217, 9.315, 12.017], [6.634, 8.382, 7.547], [2.863, 0.087, 12.216], [3.826, 2.789, 8.862], [7.097, 9.438, 11.584], [9.465, 2.589, 8.315], [0.504, 2.255, 7.851], [8.889, 4.072, 12.589], [9.948, 8.617, 10.604], [0.215, 10.23, 7.808], [5.092, 7.922, 10.992], [9.564, 5.928, 6.127], [4.89, 10.443, 10.407], [0.152, 10.073, 6.173], [1.054, 5.215, 12.704], [5.317, 0.966, 12.742], [8.408, 1.641, 5.878], [4.251, 2.934, 7.322], [5.741, 6.997, 7.549], [1.101, 8.794, 12.671], [5.97, 5.375, 7.47], [7.142, 5.053, 6.406], [5.266, 6.677, 13.493], [5.689, 0.572, 6.14], [8.088, 7.968, 7.004], [10.138, 7.206, 8.438], [0.091, 1.652, 10.952], [9.127, 9.019, 13.2], [6.225, 4.369, 10.458], [8.391, 1.663, 7.513], [3.52, 3.456, 10.284], [6.766, 9.087, 8.989], [2.854, 0.858, 6.186], [1.548, 0.157, 5.514], [4.211, 0.313, 5.47], [1.29, 1.039, 10.018], [10.192, 7.125, 10.046], [6.858, 3.088, 18.061], [4.64, 4.535, 10.662], [6.817, 9.01, 14.302], [2.14, 4.273, 10.448], [4.683, 4.481, 7.023], [8.322, 5.531, 12.142], [2.408, 9.521, 13.308], [3.682, 8.457, 13.321], [9.482, 2.295, 9.925], [3.076, 2.492, 6.261], [7.623, 9.706, 13.099], [1.189, 6.662, 10.386], [6.43, 4.784, 8.905], [9.224, 6.181, 10.942], [9.149, 4.119, 7.918], [4.367, 7.291, 12.306], [2.651, 0.53, 7.796], [3.209, 6.295, 11.897], [9.586, 7.378, 6.904], [9.504, 0.503, 5.479], [8.792, 3.213, 5.479], [6.974, 1.133, 5.289], [3.604, 2.242, 11.302], [6.045, 9.573, 6.634], [4.179, 0.79, 11.623], [5.433, 1.809, 7.176], [8.686, 4.574, 6.424], [0.582, 2.629, 12.116], [8.346, 5.899, 15.086], [1.875, 5.596, 11.358], [1.196, 0.878, 8.43], [7.244, 4.869, 15.685], [10.424, 8.464, 6.007], [8.519, 8.118, 20.044], [5.154, 2.6, 16.308], [1.52, 8.08, 19.916], [8.463, 6.926, 18.308], [10.254, 1.463, 21.896], [3.281, 4.334, 19.586], [4.45, 9.397, 15.688], [1.505, 5.38, 19.629], [5.098, 1.822, 18.22], [10.264, 4.319, 19.592], [10.228, 9.481, 19.582], [6.704, 9.618, 19.559], [6.754, 5.242, 23.284], [6.76, 0.57, 18.036], [5.005, 9.194, 23.649], [5.075, 2.896, 19.97], [5.005, 7.826, 22.178], [3.369, 8.247, 18.005], [3.249, 3.991, 21.698], [6.753, 6.709, 21.89], [10.257, 3.991, 21.701], [10.253, 5.24, 23.287], [3.251, 1.462, 21.893], [8.503, 1.619, 18.255], [5.0, 3.944, 23.649], [1.506, 9.19, 23.65], [5.029, 5.429, 19.901], [10.252, 6.71, 21.894], [6.786, 8.276, 18.118], [1.505, 3.943, 23.661], [1.502, 1.133, 23.711], [8.503, 1.137, 23.71], [10.28, 0.449, 17.922], [8.5, 6.388, 23.708], [6.76, 3.989, 21.701], [5.004, 1.135, 23.703], [4.978, 8.17, 20.047], [5.004, 2.576, 22.177], [6.761, 9.239, 21.695], [1.464, 1.611, 18.476], [1.503, 7.825, 22.175], [1.502, 6.387, 23.708], [8.504, 7.827, 22.176], [1.534, 6.816, 17.987], [8.572, 5.442, 19.845], [4.829, 0.188, 19.54], [6.442, 3.121, 14.027], [1.42, 2.858, 20.082], [10.253, 10.487, 23.281], [3.194, 9.476, 19.606], [1.697, 5.298, 16.401], [10.492, 3.052, 17.888], [3.255, 6.711, 21.894], [6.756, 10.49, 23.28], [10.256, 9.239, 21.694], [8.62, 2.857, 19.946], [6.795, 4.375, 19.634], [10.163, 8.176, 18.061], [1.503, 2.578, 22.185], [8.505, 2.58, 22.183], [3.252, 10.486, 23.28], [8.508, 3.945, 23.66], [8.332, 2.033, 16.213], [8.16, 6.38, 13.526], [3.252, 5.239, 23.285], [6.757, 1.461, 21.89], [8.531, 7.128, 16.11], [5.005, 6.387, 23.711], [8.507, 9.193, 23.651], [5.104, 6.919, 18.361], [3.253, 9.238, 21.693], [3.165, 2.841, 18.168], [0.858, 3.154, 14.963], [6.878, 5.452, 11.447], [3.446, 5.71, 18.029], [5.339, 8.03, 14.853], [9.729, 5.008, 14.977], [2.003, 10.08, 14.762], [3.974, 4.75, 15.659], [6.907, 3.071, 15.875], [6.685, 2.894, 10.957], [0.092, 3.843, 13.384], [6.754, 2.094, 12.667], [7.886, 0.792, 13.296], [1.488, 0.163, 19.883], [2.829, 9.4, 16.385], [0.298, 4.265, 16.328], [1.562, 8.047, 16.314], [2.833, 0.264, 17.672], [10.135, 5.603, 17.847], [9.922, 9.164, 15.756], [8.518, 0.13, 19.744], [5.162, 6.888, 16.204], [6.77, 5.76, 18.142]]}, "structure_after_r2SCAN": {"cell_angstrom": [10.5, 10.5, 29.0], "elements": "O Si Si Si O O O Si O O O O O O O Si O O Si Si O O Si O O Si O O Si O Si O Si O Si O O O Si O O O O O Si Si O O O Si O O O O Si O O Si O O O O O Si O Si O Si Si Si O O O O O Hf O Hf O O Hf Hf Hf Hf Hf O O O Hf O O O O Hf O Hf O O O O O O O O O O O O O Hf O Hf Hf O Hf Hf O O O O Hf Hf O O O Hf O O Hf O Hf Hf Hf O O O Hf O O O O Hf O O O O O Ti O O Sr Ti O Ti Ti O O Ti Ti O O O Sr O O O", "tags": "1110101001101010110001001000111010000111111011110110101010000101001110101111211111112121212222212212122212221221222111112111222111222211221221211111111111111111111111", "positions_angstrom": [[10.149, 0.455, 11.767], [6.033, 9.326, 10.436], [10.311, 9.391, 11.997], [6.634, 8.382, 7.547], [2.975, 0.064, 12.06], [3.826, 2.789, 8.862], [7.202, 9.568, 11.529], [9.465, 2.589, 8.315], [0.504, 2.255, 7.851], [8.964, 4.195, 12.584], [10.024, 8.69, 10.591], [0.215, 10.23, 7.808], [5.141, 8.072, 11.012], [9.564, 5.928, 6.127], [5.019, 10.601, 10.36], [0.152, 10.073, 6.173], [1.112, 5.355, 12.626], [5.348, 1.09, 12.744], [8.408, 1.641, 5.878], [4.251, 2.934, 7.322], [5.741, 6.997, 7.549], [1.178, 8.87, 12.689], [5.97, 5.375, 7.47], [7.142, 5.053, 6.406], [5.337, 6.773, 13.47], [5.689, 0.572, 6.14], [8.088, 7.968, 7.004], [10.138, 7.206, 8.438], [0.15, 1.73, 10.942], [9.219, 9.13, 13.172], [6.267, 4.413, 10.463], [8.391, 1.663, 7.513], [3.547, 3.512, 10.265], [6.766, 9.087, 8.989], [2.854, 0.858, 6.186], [1.548, 0.157, 5.514], [4.211, 0.313, 5.47], [1.324, 1.082, 10.005], [10.259, 7.197, 10.028], [7.117, 3.481, 17.908], [4.684, 4.559, 10.682], [6.921, 9.153, 14.216], [2.193, 4.377, 10.381], [4.683, 4.481, 7.023], [8.394, 5.629, 12.089], [2.501, 9.628, 13.248], [3.736, 8.522, 13.338], [9.5, 2.319, 9.929], [3.076, 2.492, 6.261], [7.741, 9.841, 13.034], [1.276, 6.785, 10.338], [6.43, 4.784, 8.905], [9.294, 6.226, 10.87], [9.149, 4.119, 7.918], [4.43, 7.38, 12.293], [2.651, 0.53, 7.796], [3.295, 6.383, 11.839], [9.586, 7.378, 6.904], [9.504, 0.503, 5.479], [8.792, 3.213, 5.479], [6.974, 1.133, 5.289], [3.596, 2.319, 11.311], [6.045, 9.573, 6.634], [4.259, 0.892, 11.576], [5.433, 1.809, 7.176], [8.686, 4.574, 6.424], [0.658, 2.738, 12.071], [8.517, 6.198, 14.969], [1.955, 5.702, 11.294], [1.196, 0.878, 8.43], [7.364, 5.201, 15.53], [10.424, 8.464, 6.007], [8.795, 8.557, 19.892], [5.396, 2.881, 16.187], [1.8, 8.507, 19.758], [8.737, 7.328, 18.164], [10.543, 1.914, 21.751], [3.554, 4.741, 19.452], [4.638, 9.739, 15.497], [1.774, 5.796, 19.513], [5.369, 2.213, 18.117], [10.539, 4.739, 19.458], [10.511, 9.899, 19.425], [6.996, 10.022, 19.409], [7.043, 5.694, 23.139], [7.043, 0.969, 17.905], [5.295, 9.646, 23.504], [5.358, 3.323, 19.842], [5.295, 8.278, 22.033], [3.658, 8.671, 17.864], [3.539, 4.443, 21.553], [7.043, 7.161, 21.745], [10.547, 4.443, 21.556], [10.543, 5.692, 23.142], [3.541, 1.914, 21.748], [8.788, 2.028, 18.12], [5.29, 4.396, 23.504], [1.796, 9.642, 23.505], [5.309, 5.844, 19.764], [10.542, 7.162, 21.749], [7.057, 8.676, 17.973], [1.795, 4.395, 23.516], [1.792, 1.585, 23.566], [8.793, 1.588, 23.565], [10.568, 0.856, 17.788], [8.79, 6.84, 23.563], [7.05, 4.441, 21.556], [5.294, 1.586, 23.558], [5.262, 8.598, 19.908], [5.294, 3.027, 22.032], [7.051, 9.69, 21.55], [1.749, 2.024, 18.335], [1.793, 8.277, 22.031], [1.792, 6.839, 23.563], [8.794, 8.279, 22.031], [1.817, 7.184, 17.858], [8.853, 5.872, 19.7], [5.107, 0.602, 19.408], [6.574, 3.335, 13.917], [1.712, 3.284, 19.937], [10.543, 10.939, 23.136], [3.474, 9.896, 19.466], [1.973, 5.613, 16.243], [10.746, 3.449, 17.774], [3.545, 7.163, 21.749], [7.046, 10.942, 23.135], [10.545, 9.691, 21.549], [8.888, 3.291, 19.801], [7.08, 4.782, 19.483], [10.422, 8.588, 17.903], [1.792, 3.03, 22.04], [8.795, 3.031, 22.038], [3.542, 10.938, 23.135], [8.798, 4.397, 23.515], [8.605, 2.423, 16.072], [8.286, 6.59, 13.395], [3.542, 5.691, 23.14], [7.047, 1.913, 21.746], [8.758, 7.439, 15.964], [5.295, 6.839, 23.566], [8.797, 9.645, 23.506], [5.378, 7.316, 18.255], [3.542, 9.69, 21.548], [3.454, 3.256, 18.032], [1.006, 3.399, 14.901], [6.938, 5.519, 11.41], [3.694, 6.123, 17.918], [5.422, 8.258, 14.728], [9.893, 5.292, 14.89], [2.139, 10.351, 14.633], [4.257, 5.042, 15.515], [7.13, 3.384, 15.745], [6.742, 2.937, 10.92], [0.186, 3.973, 13.333], [6.811, 2.195, 12.639], [7.982, 0.924, 13.253], [1.78, 0.592, 19.742], [3.072, 9.776, 16.274], [0.543, 4.628, 16.212], [1.857, 8.358, 16.181], [3.112, 0.682, 17.516], [10.425, 6.007, 17.705], [10.228, 9.459, 15.593], [8.807, 0.56, 19.6], [5.338, 7.21, 16.127], [7.044, 6.158, 18.0]]}, "run_times": ["melt and quench of 2 cells with the learned potential PET-MAD, 64 runs (166 atoms): 2,059 to 6,243 s each on 4 vCPUs (AMD EPYC, Intel Xeon).", "r²SCAN relaxation, 128 runs (166 atoms): 95 to 902 s each on 16 vCPUs (AMD EPYC, Intel Xeon).", "HSE06 single point, 4 runs (166 atoms): 474 to 616 s each on 16 vCPUs (AMD EPYC)."]}